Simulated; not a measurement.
{"formula": "CaMoO3", "space_group": "P-1", "property": "band gap and magnetic moments under pressure", "method": {"name": "r²SCAN+U (U = 2.7 eV on Mo), from cells of slightly less and more volume with the shape and atoms relaxed, at 0 K", "program": "dft", "known_error": "In our tests of r²SCAN on nine mostly stiff crystals without moments, the gap's dE/d ln V was on average 1.0 eV from the measured one and its dE/dP 7 meV per GPa, though a soft crystal's error per GPa can be many times that, and those tests say nothing of a magnet's slopes."}, "notes": ["The remaining notes are on the crystal's structure and ground state.", "The gap in r²SCAN+U may be too narrow, but a U on Mo or W can also open a gap in a crystal that is really a metal.", "r²SCAN+U can choose the wrong magnetic order, or give one to a crystal that really has none."], "values": {"gap_slope_with_pressure_meV_per_GPa": -9.5, "gap_slope_with_log_volume_eV": 1.66, "least_direct_gap_slope_with_log_volume_eV": 1.91, "log_moment_slope_with_log_volume": 0.37, "hydrostatic_bulk_modulus_GPa": 176}, "structure": {"cell": {"a": 5.436, "b": 5.628, "c": 7.87, "alpha": 89.78, "beta": 89.83, "gamma": 88.64}, "sites": [["Ca", "2i", 0.004, 0.5478, 0.2513], ["Ca", "2i", 0.4813, 0.0569, 0.2499], ["Mo", "1a", 0, 0, 0], ["Mo", "1b", 0, 0, 0.5], ["Mo", "1e", 0.5, 0.5, 0], ["Mo", "1h", 0.5, 0.5, 0.5], ["O", "2i", 0.102, 0.0376, 0.7547], ["O", "2i", 0.1924, 0.2905, 0.0524], ["O", "2i", 0.195, 0.2906, 0.4503], ["O", "2i", 0.2871, 0.8069, 0.046], ["O", "2i", 0.2978, 0.7947, 0.4474], ["O", "2i", 0.4074, 0.5384, 0.7438]], "relaxed_in": "r²SCAN+U (U = 2.7 eV on Mo)", "starting_structure": "a calculated one from the Materials Project"}, "ground_state": {"method": "r²SCAN+U", "program": "dft", "energy_above_hull_meV_per_atom": 0, "band_gap_eV": 1.15, "magnetic_order": "antiferromagnetic"}, "notes_on_the_results": {"notes": ["With 2% less and more volume (steps of 0.02 in ln V), and the shape and atoms relaxed, in the same magnetic order, the pressure changes by +3.67 and −3.37 GPa, which is a bulk modulus of 176 GPa. Each 1% of volume changes a by 0.36%, b by 0.27% and c by 0.37%, and the angles too.", "The r²SCAN+U gap changes by −33 meV when squeezed and by +33 meV when stretched, so dE/d ln V is 1.66 eV and dE/dP is −9.5 meV per GPa.", "The least direct gap changes by −38 meV when squeezed and by +38 meV when stretched, so its dE/d ln V is 1.91 eV and its dE/dP is −10.9 meV per GPa.", "The integral of the spin density's size, which is 0.38 μB per atom, changes by −0.75% when squeezed and by +0.75% when stretched, so d ln m/d ln V is 0.37."]}, "run_times": {"this_property": ["r²SCAN+U relaxation in a fixed cell, 9 runs (40 atoms, 90 k-points, spin-polarised): from 3.1 min (5 steps) to 6.6 min (9 steps) on 16 vCPUs (AMD EPYC), summing to 40 min.", "r²SCAN+U single point with band energies, 3 runs (40 atoms, 90 k-points, spin-polarised): from 93 s (bands at 57 k-points) to 1.7 min (bands at 50 k-points) on 16 vCPUs, summing to 4.9 min.", "Together these used 12 vCPU-hours."]}}